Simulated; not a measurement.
{"formula": "Ti2Co4Ga3", "space_group": "P-3m1", "property": "electric field gradients and quadrupole couplings", "method": {"name": "r²SCAN", "program": "dft", "known_error": "In our tests on 74 crystals, none a known magnet or with a U, 83 quadrupole couplings lay typically 10% from the measured ones, but small ones can be far off, and in four salts with nearly degenerate d orbitals Fe's Mössbauer splittings were mostly 1.6 to 3 times too large."}, "notes": ["The gradients are for atoms at rest. Vzz is the tensor's principal value of largest size. A coupling is the size of eQVzz/h, for the isotope's tabulated quadrupole moment Q (Stone, IAEA, INDC(NDS)-0833, 2021). A site's number counts its element's sites in the structure's order.", "The gradients are those of the magnetic state, whose order, uneven filling of the orbitals or slight distortion can give a site a gradient or an asymmetry that the structure's symmetry forbids. Where it makes a site's atoms differ, the largest is given. An NQR line leaves out the hyperfine field of that order, which would split it.", "The remaining notes are on the crystal's structure and ground state.", "r²SCAN puts the magnetic metals Cr, Fe and Co too low in energy beside many of their compounds, so one that has been made can seem unstable, most of all where that element is among its competing phases.", "r²SCAN can give a metal moments that are too large, or that the real one lacks, and can choose the wrong order."], "caution": "Some of these results are doubtful; see the notes after them.", "structure": {"cell": {"a": 4.176, "c": 7.633}, "sites": [["Ti", "2d", "1/3", "2/3", 0.2122], ["Co", "2c", 0, 0, 0.3453], ["Co", "2d", "1/3", "2/3", 0.8914], ["Ga", "1a", 0, 0, 0], ["Ga", "2d", "1/3", "2/3", 0.5772]], "relaxed_in": "r²SCAN", "starting_structure": "a calculated one from the Alexandria database"}, "values": {"sites": {"Ti": {"Vzz_1e21_V_per_m2": 1.56, "asymmetry": 0.0, "isotope": "49Ti", "quadrupole_coupling_size_MHz": 9.3, "highest_NQR_line_MHz": 1.99}, "Co1": {"Vzz_1e21_V_per_m2": 2.8, "asymmetry": 0.0, "isotope": "59Co", "quadrupole_coupling_size_MHz": 28.5, "highest_NQR_line_MHz": 6.1}, "Co2": {"Vzz_1e21_V_per_m2": 1.2, "asymmetry": 0.01, "isotope": "59Co", "quadrupole_coupling_size_MHz": 12.2, "highest_NQR_line_MHz": 2.62}, "Ga1": {"Vzz_1e21_V_per_m2": 2.61, "asymmetry": 0.0, "Vzz_axis": "along c (towards a neighbouring Co)", "isotope": "69Ga", "quadrupole_coupling_size_MHz": 10.8, "highest_NQR_line_MHz": 5.4}, "Ga2": {"Vzz_1e21_V_per_m2": -2.33, "asymmetry": 0.0, "Vzz_axis": "along c (towards a neighbouring Co)", "isotope": "69Ga", "quadrupole_coupling_size_MHz": 9.62, "highest_NQR_line_MHz": 4.81}}}, "ground_state": {"method": "r²SCAN", "program": "dft", "energy_above_hull_meV_per_atom": 80, "magnetic_order": "ferromagnetic", "kind_of_order_is_decided_in_this_method": false}, "notes_on_the_results": {"notes": ["By Löwdin's projections, Ga1's p orbital along the axis of Vzz holds 0.95 electrons, and the two across it 0.99 each on average; Ga2's p orbital along the axis of Vzz holds 0.93 electrons, and the two across it 0.87 each on average. These counts move charge from anions to cations, so they compare only between sites with like neighbours, and to about 0.03 electron. In our tests an imbalance of under 0.2 electron followed the gradient poorly.", "At Ti, Co1 and Co2, a coarser mesh of k-points may change the gradient by up to a quarter, or by 0.04 × 10²¹ V/m² where it is small.", "The remaining notes are on the crystal's structure and ground state.", "The crystal's relaxation began in space group C2/m with 9 atoms in the primitive cell, and ended within 0.03 Å of the higher symmetry of space group P-3m1.", "The magnetic order is undecided, since the lowest states are too close to rank with confidence."]}, "run_times": {"this_property": ["r²SCAN single point with electric field gradients, 2 runs (9 atoms, spin-polarised): 1.9 min (1,575 k-points) and 3.5 min (3,456 k-points) on 16 vCPUs (AMD EPYC).", "r²SCAN single point (9 atoms, 768 k-points, spin-polarised): 64 s on 16 vCPUs (AMD EPYC).", "Together these used 1.7 vCPU-hours."]}}